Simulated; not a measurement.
{"formula": "RaRu2O6", "space_group": "P-31m", "property": "relaxed structure and formation energy", "method": {"name": "r²SCAN", "program": "dft", "known_error": "On oxides and halides in our tests, it missed measured formation enthalpies by 0.07 eV per atom and volumes by 1% on average."}, "notes": ["A learned potential took the relaxation's first steps, and DFT finished it. No distortion of lower symmetry was looked for, except any that an order of spins or orbitals brings, so the crystal may be unstable against one.", "The values with spin–orbit coupling rest on a further run, with no atom moved and the spins started along c. All the others leave it out.", "The hull is built from a list of measured and predicted phases of these elements, in the same method. Most of those were relaxed by a learned potential and then loosely by DFT, which in a few left the potential's cell as it was.", "In our tests the cohesive energies of 22 transition metals missed by 0.4 eV per atom on average, and a compound carries its elements' errors in proportion.", "The formation energy is relative to bcc Ra, hcp Ru and O₂ molecules.", "Our list of phases has no other structure of this formula, so none was compared.", "Nearly all the compounds of Ra from which the hull is built are copies of like elements' compounds, so a missing competing phase is likelier than usual.", "Radium has no stable isotope, so this crystal is radioactive.", "The magnetic orders were compared without spin–orbit coupling, which is strong on Ru, and can change which is lowest.", "r²SCAN can choose the wrong magnetic order, or give one to a crystal that really has none."], "caution": "Some of these results are doubtful; see the notes after them.", "structure": {"cell": {"a": 5.262, "c": 5.813}, "sites": [["Ra", "1a", 0, 0, 0], ["Ru", "2d", "1/3", "2/3", 0.5], ["O", "6k", 0.3873, 0, 0.3176]], "relaxed_in": "r²SCAN", "before_relaxation": {"source": "a guess, made by putting other elements into another crystal's structure, with its cell estimated from like compounds, by learned potentials and a fit to DFT's volumes", "space_group": "P-31m", "cell": {"a": 5.324, "c": 5.529}, "sites": [["Ra", "1a", 0, 0, 0], ["Ru", "2d", "1/3", "2/3", 0.5], ["O", "6k", 0.3951, 0, 0.3097]]}}, "values": {"formation_energy_eV_per_atom": -1.636, "energy_above_hull_meV_per_atom": 0, "cohesive_energy_eV_per_atom": 5.09, "band_gap_eV": 0.88, "gap_is_direct": false, "least_direct_gap_eV": 0.97, "density_g_per_cm3": 6.24, "volume_Å3_per_atom": 15.49, "magnetic_order": "antiferromagnetic", "kind_of_order_is_decided_in_this_method": false, "net_moment_μB_per_formula_unit": 0.0, "formation_energy_with_spin_orbit_eV_per_atom": -1.637, "band_gap_with_spin_orbit_eV": 0.88, "dimensions_of_bonding": 3, "is_polar": false, "nearest_neighbours_Å": {"Ru–O": 1.94, "Ra–O": 2.75}, "neighbours": {"Ra": "6 O at 2.75 Å [RaO₆ octahedron, angles 80 to 100°]", "Ru": "6 O at 1.94 Å [RuO₆ octahedron, angles 77 to 98°]", "O": "2 Ru at 1.94 Å (103° apart) and 1 Ra at 2.75 Å"}, "shortest_distances_of_other_pairs_Å": {"Ru–Ru": 3.04}, "lowest_mixture_of_other_formulas": [{"formula": "Ra2Ru7O18", "space_group": "P-1", "share_of_atoms": 0.6, "formation_energy_eV_per_atom": -1.49, "structure_is_by_analogy": true}, {"formula": "RaRuO4", "space_group": "P2_1/c", "share_of_atoms": 0.4, "formation_energy_eV_per_atom": -1.771, "structure_is_by_analogy": true}], "energy_above_that_mixture_meV_per_atom": -33}, "notes_on_the_results": {"notes": ["Through its 6 O, Ra shares corners with 12 Ru. Through its 6 O, Ru shares edges with 3 Ru, and corners with 6 Ra.", "The relaxed crystal is itself among the listed phases, one built by analogy with a form of SrRu₂O₆.", "The magnetic order is undecided, since the states that were compared may fill their orbitals differently.", "The band gap is indirect, from a point near k = (0.34, 0.33, 0.04) to Γ. The least direct gap lies at a point near k = (0.34, 0.33, 0.04). Here k is in the reciprocal axes of the conventional cell.", "Without a U, the gap in r²SCAN of a compound with moments on an open d shell can be several times too narrow."]}, "run_times": {"relaxation_and_ground_state": ["The learned potential PET-MAD, first guess at the structure, which DFT may not use (9 atoms): 9 s on 4 vCPUs (AMD EPYC).", "r²SCAN single point, 16 runs (9 atoms): from 11 s (294 k-points, light settings) to 81 s (7×7×7 k-mesh, spin-polarised) on 4 vCPUs (Intel Xeon), summing to 11 min.", "r²SCAN single point, 14 runs (spin-polarised): from 6 s (18 atoms, 147 k-points, light settings) to 26 s (18 atoms, 147 k-points) on 16 vCPUs, summing to 3.8 min.", "r²SCAN relaxation, 12 runs (spin-polarised): from 26 s (9 atoms, 150 k-points, 6 steps) to 3.3 min (18 atoms, 128 k-points, 9 steps) on 16 vCPUs, summing to 20 min.", "r²SCAN single point with band energies, 3 runs (9 atoms, 256 k-points, spin-polarised): from 21 s (bands at 23 k-points) to 63 s (bands at 245 k-points) on 16 vCPUs, summing to 1.8 min.", "r²SCAN single point with band energies (9 atoms, 96 k-points, bands at 13 k-points, spin-polarised): 54 s on 4 vCPUs (Intel Xeon).", "r²SCAN+SOC single point with band energies (9 atoms, 96 k-points, bands at 13 k-points): 76 s on 16 vCPUs (Intel Xeon).", "Together these used 7.9 vCPU-hours."]}}